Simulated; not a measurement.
{"formula": "Bi2AlSe2BrCl4", "space_group": "P-1", "property": "band gap", "method": {"name": "HSE06, without phonons or spin–orbit coupling, but for the values that name the coupling", "program": "dft", "known_error": "In our tests on 56 compounds of Tl, Pb or Bi, HSE06 without spin–orbit coupling missed the measured gap by 0.5 eV on average, and was usually too wide."}, "notes": ["The change that spin–orbit coupling makes to the gap is from HSE06 made self-consistent with it.", "In our tests on 16 gaps under 4 eV, HSE06 with the coupling was 0.2 eV narrower than measured on average, and it can be 1 eV narrower in an ionic crystal.", "Coordinates of k are in the reciprocal axes of the conventional cell."], "values": {"band_gap_eV": 1.83, "gap_type": "indirect", "valence_top_at": "Γ", "conduction_bottom_at": "zone-boundary point k = (0.5, 0, 0.5)", "least_direct_gap_eV": 2.32, "least_direct_gap_at": "zone-boundary point k = (0.5, 0, 0.5)", "band_gap_with_spin_orbit_eV": 1.12, "least_direct_gap_with_spin_orbit_eV": 1.62}, "structure": {"cell": {"a": 6.827, "b": 8.217, "c": 11.319, "alpha": 68.86, "beta": 73.73, "gamma": 72.49}, "sites": [["Bi", "2i", 0.2786, 0.1208, 0.1235], ["Bi", "2i", 0.2788, 0.6133, 0.1309], ["Al", "2i", 0.1646, 0.2285, 0.4624], ["Se", "2i", 0.4316, 0.7103, 0.8652], ["Se", "2i", 0.4392, 0.2104, 0.8562], ["Br", "1a", 0, 0, 0], ["Br", "1c", 0, 0.5, 0], ["Cl", "2i", 0.051, 0.1534, 0.6668], ["Cl", "2i", 0.0604, 0.6487, 0.6618], ["Cl", "2i", 0.3353, 0.9888, 0.4095], ["Cl", "2i", 0.3493, 0.4229, 0.4154]], "relaxed_in": "r²SCAN+rVV10", "starting_structure": "a measured one from the Crystallography Open Database"}, "ground_state": {"method": "r²SCAN+rVV10", "program": "dft", "energy_above_hull_meV_per_atom": 0, "band_gap_eV": 1.47, "band_gap_with_spin_orbit_eV": 0.8, "magnetic_order": "none"}, "run_times": {"this_property": ["HSE06 single point with band energies (20 atoms, 30 k-points, bands at 3 k-points): 41 s on 32 vCPUs (AMD EPYC).", "HSE06 single point with band energies (20 atoms, 8 k-points, bands at 1 k-point): 24 s on 16 vCPUs (Intel Xeon).", "HSE06+SOC single point with band energies (20 atoms, 8 k-points, bands at 1 k-point): 4.4 min on 32 vCPUs (Intel Xeon).", "Together these used 2.8 vCPU-hours."]}}